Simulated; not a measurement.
{"formula": "Ag2MgSnS4", "space_group": "I-4", "property": "point defect", "of": {"defect": "Mg on Sn's site"}, "method": {"name": "HSE06 supercell at one k-point, with the atoms held where r²SCAN left them after a search in PBEsol, and corrected for its size", "program": "VASP 6.6.1, with our DFT code for the band gap and the permittivities, and pydefect 0.10.1 for the correction", "known_error": "This sort of defect wasn't checked systematically, but donors' levels deeper than 0.1 eV were 0.3 eV from measured ones on average, and anion vacancies' 0.5 eV."}, "notes": ["VASP then ran HSE06 on four of the defect's structures and on the perfect cell, with the atoms held. Those are the states that were stable in r²SCAN or might become so, and the hybrid hasn't tested any other charge. The valence-band top is the perfect cell's highest level, moved by r²SCAN's step from its k-point to the true top, and the gap of 1.9 eV is HSE06's by our DFT code. These values leave out spin–orbit coupling, which hardly changes the ground state's gap.", "Each charge's spin was chosen at a k-point that splits degenerate levels, and in PBEsol unless another came close there, so a higher one may be the true one. Only the nearest neighbours are listed, so longer bonds may be left out.", "The remaining notes are on the crystal's structure and ground state.", "r²SCAN puts Cu's and Ag's filled d levels too high, so such a compound's gap is typically 0.6 to 1.1 eV too narrow, and can close."], "caution": "Some of these results are doubtful; see the notes after them.", "structure": {"cell": {"a": 5.84, "c": 11.214}, "sites": [["Ag", "2a", 0, 0, 0], ["Ag", "2c", 0, 0.5, 0.25], ["Mg", "2b", 0, 0, 0.5], ["Sn", "2d", 0, 0.5, 0.75], ["S", "8g", 0.2306, 0.254, 0.6254]], "relaxed_in": "r²SCAN", "starting_structure": "a calculated one from the Alexandria database"}, "values": {"host_band_gap_eV": 1.93, "stable_charges": [1, 0, -1, -2], "transition_levels": [{"charges": "+1/0", "above_valence_band_eV": 0.31, "below_conduction_band_eV": 1.62}, {"charges": "0/-1", "above_valence_band_eV": 0.47, "below_conduction_band_eV": 1.46}, {"charges": "-1/-2", "above_valence_band_eV": 0.88, "below_conduction_band_eV": 1.05}]}, "ground_state": {"method": "r²SCAN", "program": "our DFT code", "energy_above_hull_meV_per_atom": 5, "magnetic_order": "none"}, "notes_on_the_results": {"notes": ["Charges from +4 to −2 were calculated, in a supercell of 48 atoms whose images lie 10.8 Å apart. There, at one mean-value k-point, away from Γ, VASP relaxed 23 defect structures with PBEsol, and then, with r²SCAN, the best at each charge that the defect held. A relaxation stops, often at its first step in the second functional, once it is predicted to gain under 4 meV more in the first or 8 meV in the second, and that gain is counted. One that runs out of steps may have up to 50 meV left. The size correction (after Kumagai and Oba) uses a static permittivity of 8.4.", "As the Fermi level rises through the gap, the defect's charge goes from +1 to 0, then −1, then −2. (+1/0) lies 0.31 eV above the valence-band top and 1.62 eV below the conduction-band bottom. (0/−1) lies 0.47 eV above the valence-band top and 1.46 eV below the conduction-band bottom. (−1/−2) lies 0.88 eV above the valence-band top and 1.05 eV below the conduction-band bottom.", "Counting from the valence-band top, the study from r²SCAN's energies, in the same gap, has (0/−1) at 0.73 eV; (−1/−2) at 1.18 eV. Not all of that study's levels are settled.", "At a charge of −2, it has 4 S at 2.41 Å, where Sn had 4 S at 2.41 Å. At a charge of −1, with one unpaired electron, it has 4 S at 2.43 Å, where Sn had 4 S at 2.41 Å. At a charge of 0, with two unpaired electrons, it has 4 S at 2.44 Å, where Sn had 4 S at 2.41 Å. At a charge of +1, with one unpaired electron and 68% of the atoms' spin on four S and four Ag, it has 4 S at 2.33 to 2.50 Å, where Sn had 4 S at 2.41 Å, and lies 0.5 Å off the site, and one S atom has moved 1.1 Å off its site, and two S have formed a bond of 2.10 Å.", "The charge 0 is stable by only 0.08 eV, which is within this method's error, so it may not be stable at all."]}, "run_times": {"this_property": ["Our DFT code, r²SCAN single point (8 atoms, 4×4×4 k-mesh): 9 s on 4 vCPUs (Intel Xeon).", "Our DFT code, HSE06 single point (8 atoms, 75 k-points): 37 s on 16 vCPUs (AMD EPYC).", "Our DFT code, r²SCAN single point with band energies (8 atoms, 5×5×5 k-mesh, bands at 4 k-points): 8 s on 4 vCPUs (AMD EPYC).", "Our DFT code, r²SCAN DFPT Γ-point phonons, permittivity and Born charges with their ground state (8 atoms, 128 k-points, further k-points of its own for the field's response): 54 s on 16 vCPUs (AMD EPYC).", "pydefect, finite-size charge corrections, 31 runs: 2 to 5 s each on 4 vCPUs, summing to 89 s.", "Its runs, timed or not, include those on the perfect crystal, and the semilocal search for the defect's structures."]}}